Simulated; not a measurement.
{"conductor": "NiSi (MnP type)", "space_group": "Pnma", "boundary": "(011) twin boundary", "disorientation_deg": 62, "guest": "Zn in place of Si", "series": ["The resistance that guests add to the (011) twin boundary of NiSi (MnP type)", "The resistance that Zn adds to conductors' grain boundaries"], "method": "Landauer transmission at zero bias between two semi-infinite perfect crystals, from plane-wave PAW DFT in our DFT code, in r²SCAN, PBEsol and LAK (the meta-GGA of Lebeda, Aschebrock and Kümmel), all on one structure. The junction's potential comes from a slab of 140 atoms, with about 15 Å or more of each crystal, k-points that span 38 Å or more, a Gaussian smearing of 0.1 eV and no search for lower electronic states. Each crystal's potential comes from a bulk run of its own. The plane waves fade out smoothly around 480 eV in r²SCAN, 360 eV in PBEsol and 570 eV in LAK. The conductance per area, G, is averaged over the electrons' energies at 300 K, with the atoms at rest, and is summed over 981 inequivalent k-points in r²SCAN, which the program refined. With G₁ and G₂ the perfect crystals' ballistic conductances, the specific resistance is 1/G − (1/G₁ + 1/G₂)/2, a formula that takes the arriving electrons' directions to be randomised. 1 fΩ m² is 10⁻¹⁵ Ω m². Those sizes and methods are of the cell with 3.01 guests per nm². The clean boundary has the same cutoffs, in its own repeat.", "structure_found_by": "The clean boundary is flat, ordered and at 0 K. 854 trials on interatomic potentials, ranked by the learned potential PET-MAD, proposed its forms, at the crystal's own composition. r²SCAN relaxed the best in a periodic bicrystal, whose boundaries are about 14 Å apart, and this is the lowest that ended soundly, or the simplest that ties with it. It was then set between two perfect crystals at r²SCAN's lattice, which were held at the offset of that bicrystal's grains, and r²SCAN relaxed the 20 Å between them again, in a slab with about 7 Å or more of each. At 1.51 guests per nm², a learned potential proposed the guest's sites, r²SCAN relaxed 2 of them, and the lowest sound one was taken. Each denser cell starts from that site in a smaller repeat, with no new search, so it needn't be the lowest form at its coverage, and whether it would form wasn't calculated. Every cell was relaxed as a bicrystal with guests at one of its two boundaries, whose grains could part and slide, and then between perfect crystals as the clean one was. The guests are an ordered array, and not a random one. The dilute guest had no moment over 0.1 μB, so no cell has spin.", "tests": "On 15 ordered grain boundaries in 11 conductors, 25 Å of each crystal in the slab changed the resistance by at most 0.5%. Relaxing a region about 10 Å thicker around each of those boundaries changed its resistance by at most 2%. As a second code, SIESTA with TBtrans repeated 200 of our smaller ordered boundaries in PBEsol, on the same structures and by the same formula. Of those, 95 had a guest, and 183 were drawn at random. It gave no result on 2 more. Our DFT code's whole resistance differed from SIESTA's by a median 1.3%, and by at most 20%. In seven null tests, in which the guest was the host's own atom in a shaken supercell, the resistance came within 1.5% of the clean boundary's, and our margin for a real change is twice that. Without the refined run, what the guests add in the main method moved by a median 0.2% of the clean boundary's resistance, and by at most 3%, in 51 cells of 19 cases. A null test at copper's coherent twin was then 3.6% off, so without that run the margin is 7% at a boundary that reflects under a tenth.", "lab_check": "We found no usable measurement of what a known amount of an impurity adds to a boundary's resistance. On elemental metals' clean boundaries this method missed its lab check, as in earlier studies, since real polycrystals resisted up to several times as much.", "the_dilute_site": {"about": "In r²SCAN, PBEsol and RPBE, on r²SCAN's structures, scaled to each method's lattice, at a fixed length and at 0 K. A negative energy favours the boundary over the guest's lowest such site in the bulk. In 20 tests, twice the area moved such an energy by about 0.04 eV on average (3 to 6% of the mean size), and by 0.2 eV at most. The lab check above isn't of these energies.", "sort": "in place of Si", "distance_from_the_boundary's_plane_A": 1.0, "segregation_energy_eV": {"r²SCAN": 0.09, "PBEsol": 0.09, "RPBE": 0.08}}, "by_coverage": [{"guests_per_nm2": 1.51, "guests'_spacing_along_their_rows_and_between_those_A": [8.3, 8.0], "doubts": ["Some of these results are doubtful; see the notes after them."], "results": {"r²SCAN": {"specific_resistance_fOhm_m2": 2.28, "conductance_per_fOhm_m2": 0.2464, "perfect_crystal's_ballistic_conductance_per_fOhm_m2": 0.563, "percent_of_channels_reflected": 56.2, "program's_estimate_of_the_k_sum's_error_in_the_conductance_percent": 0.7}, "PBEsol": {"specific_resistance_fOhm_m2": 2.17, "conductance_per_fOhm_m2": 0.2546, "perfect_crystal's_ballistic_conductance_per_fOhm_m2": 0.57, "percent_of_channels_reflected": 55.3, "program's_estimate_of_the_k_sum's_error_in_the_conductance_percent": 0.7}, "LAK": {"specific_resistance_fOhm_m2": 2.36, "conductance_per_fOhm_m2": 0.2411, "perfect_crystal's_ballistic_conductance_per_fOhm_m2": 0.559, "percent_of_channels_reflected": 56.9, "program's_estimate_of_the_k_sum's_error_in_the_conductance_percent": 0.7}}, "clean_boundary's_specific_resistance_fOhm_m2": {"r²SCAN": 1.84, "PBEsol": 1.78, "LAK": 1.89}, "added_resistance_fOhm_m2": {"r²SCAN": 0.44, "PBEsol": 0.39, "LAK": 0.47}, "added_as_percent_of_the_clean": {"r²SCAN": 24, "PBEsol": 22, "LAK": 25}, "agreement": "All 3 methods with a value have it raise the resistance, by 22% to 25%.", "in_r²SCAN": {"guest's_neighbours_within_1.25_times_its_shortest_bonds_A": {"Ni": [2.38, 2.43, 2.43, 2.44, 2.45, 2.49], "Si": [2.61, 2.62]}, "widening_over_the_clean_boundary_A": 0.0, "grains'_slide_from_the_start_A": 0.01, "largest_change_in_a_distance_under_3.5_A_from_the_start_A": 0.01, "guest's_Bader_charge_e": 0.32}, "notes_on_the_results": {"doubts": ["In r²SCAN and PBEsol and LAK this cell or the clean one lacks the second, refined self-consistent run, so their difference is less sure."]}}, {"guests_per_nm2": 3.01, "guests'_spacing_along_their_rows_and_between_those_A": [5.1, 6.5], "doubts": ["Some of these results are doubtful; see the notes after them."], "results": {"r²SCAN": {"specific_resistance_fOhm_m2": 2.83, "conductance_per_fOhm_m2": 0.2171, "perfect_crystal's_ballistic_conductance_per_fOhm_m2": 0.563, "percent_of_channels_reflected": 61.4, "program's_estimate_of_the_k_sum's_error_in_the_conductance_percent": 0.7}, "PBEsol": {"specific_resistance_fOhm_m2": 2.7, "conductance_per_fOhm_m2": 0.2245, "perfect_crystal's_ballistic_conductance_per_fOhm_m2": 0.57, "percent_of_channels_reflected": 60.6, "program's_estimate_of_the_k_sum's_error_in_the_conductance_percent": 0.7}, "LAK": {"specific_resistance_fOhm_m2": 2.92, "conductance_per_fOhm_m2": 0.2123, "perfect_crystal's_ballistic_conductance_per_fOhm_m2": 0.559, "percent_of_channels_reflected": 62.0, "program's_estimate_of_the_k_sum's_error_in_the_conductance_percent": 0.7}}, "clean_boundary's_specific_resistance_fOhm_m2": {"r²SCAN": 1.84, "PBEsol": 1.78, "LAK": 1.89}, "added_resistance_fOhm_m2": {"r²SCAN": 0.99, "PBEsol": 0.92, "LAK": 1.04}, "added_as_percent_of_the_clean": {"r²SCAN": 54, "PBEsol": 52, "LAK": 55}, "agreement": "All 3 methods with a value have it raise the resistance, by 52% to 55%.", "in_r²SCAN": {"guest's_neighbours_within_1.25_times_its_shortest_bonds_A": {"Ni": [2.39, 2.42, 2.42, 2.43, 2.45, 2.48], "Si": [2.6, 2.64]}, "widening_over_the_clean_boundary_A": -0.01, "grains'_slide_from_the_start_A": 0.04, "largest_change_in_a_distance_under_3.5_A_from_the_start_A": 0.1, "guest's_Bader_charge_e": 0.33}, "notes_on_the_results": {"doubts": ["In r²SCAN and PBEsol and LAK this cell or the clean one lacks the second, refined self-consistent run, so their difference is less sure."]}}], "the_boundary": {"about": "In r²SCAN, for the clean boundary in the periodic bicrystal. A bond joins unlike atoms within 2.94 Å. An atom is disturbed if its neighbours lie, as a root mean square, over a tenth of the shortest bond from their places in either grain.", "lattice_constants_A": [5.111, 3.345, 5.569], "energy_J_m2": 0.279, "excess_volume_A3_per_A2": 0.04, "repeat's_area_A2": 33.2, "the_boundary's_plane_is": "a glide plane", "disturbed_atoms_per_nm2": 12.0, "net_bonds_missing_per_nm2": 0.0, "shortest_distances_A": {"bicrystal": {"Ni–Ni": 2.6, "Ni–Si": 2.22, "Si–Si": 2.59}, "bulk": {"Ni–Ni": 2.64, "Ni–Si": 2.26, "Si–Si": 2.65}}}, "structure_at_3.01_guests_per_nm2": {"guest's_place_among_the_atoms_between_counted_from_0": 24, "repeat_in_the_plane_A": [[5.111, 0.0, 0.0], [0.0, 6.4961, 0.0]], "lower_crystal": {"fills_the_heights_below_A": 4.316, "vectors_A": [[5.111, 0.0, 0.0], [0.0, 6.4961, 0.0], [0.0, 1.7221, 2.8673]], "atoms_A": [["Ni", 3.872, 1.161, 8.442], ["Ni", 6.349, 4.409, 8.442], ["Ni", 8.904, 3.826, 8.793], ["Ni", 6.427, 0.578, 8.793], ["Si", 4.747, 4.052, 6.706], ["Si", 5.474, 2.526, 9.573], ["Si", 8.03, 0.935, 10.529], ["Si", 7.302, 2.461, 7.662]]}, "atoms_between_A": [["Si", 2.921, 3.968, 4.795], ["Si", 2.193, 0.722, 4.795], ["Ni", 3.87, 5.91, 5.582], ["Ni", 1.239, 2.67, 5.576], ["Ni", 3.792, 2.086, 5.922], ["Ni", 1.315, 5.328, 5.921], ["Si", 0.359, 0.784, 6.686], ["Si", 4.756, 4.022, 6.712], ["Si", 2.185, 2.409, 7.664], ["Si", 2.919, 5.648, 7.664], ["Ni", 3.87, 1.112, 8.434], ["Ni", 1.246, 4.345, 8.464], ["Ni", 1.32, 0.527, 8.745], ["Ni", 3.799, 3.749, 8.787], ["Si", 4.739, 5.721, 9.505], ["Si", 0.373, 2.445, 9.611], ["Si", 2.888, 0.836, 10.535], ["Si", 2.203, 4.062, 10.567], ["Ni", 1.197, 6.004, 11.167], ["Ni", 3.881, 2.75, 11.317], ["Ni", 3.813, 5.435, 11.543], ["Ni", 1.333, 2.206, 11.731], ["Si", 4.83, 0.819, 12.428], ["Si", 0.277, 4.158, 12.447], ["Zn", 2.222, 5.709, 13.345], ["Si", 2.987, 2.423, 13.46], ["Ni", 1.287, 3.669, 14.39], ["Ni", 3.919, 0.49, 14.434], ["Ni", 1.301, 1.165, 14.447], ["Ni", 3.899, 4.32, 14.474], ["Si", 0.485, 5.682, 15.284], ["Si", 4.743, 2.424, 15.356], ["Si", 2.313, 4.197, 16.295], ["Si", 2.842, 0.936, 16.31], ["Ni", 3.939, 5.532, 17.017], ["Ni", 1.254, 2.288, 17.061], ["Ni", 1.354, 6.059, 17.45], ["Ni", 3.823, 2.821, 17.453], ["Si", 4.803, 0.89, 18.198], ["Si", 0.373, 4.146, 18.207], ["Si", 2.966, 5.739, 19.133], ["Si", 2.22, 2.496, 19.156], ["Ni", 1.28, 0.543, 19.949], ["Ni", 3.905, 3.796, 19.949], ["Ni", 3.832, 1.128, 20.282], ["Ni", 1.353, 4.382, 20.289], ["Si", 0.4, 2.431, 21.059], ["Si", 4.781, 5.679, 21.061], ["Si", 2.229, 0.797, 22.025], ["Si", 2.956, 4.046, 22.028], ["Ni", 1.275, 5.348, 22.804], ["Ni", 3.909, 2.097, 22.805], ["Ni", 1.351, 2.685, 23.142], ["Ni", 3.832, 5.933, 23.145], ["Si", 4.783, 3.986, 23.931], ["Si", 0.402, 0.739, 23.931]], "upper_crystal": {"fills_the_heights_above_A": 24.409, "vectors_A": [[-5.111, 0.0, 0.0], [0.0, -6.4961, 0.0], [0.0, -1.7221, 2.8673]], "atoms_A": [["Ni", 6.385, 7.09, 19.933], ["Ni", 3.908, 3.842, 19.933], ["Ni", 1.352, 4.426, 20.283], ["Ni", 3.829, 7.674, 20.283], ["Si", 5.51, 4.199, 18.196], ["Si", 4.783, 5.725, 21.064], ["Si", 2.227, 7.316, 22.019], ["Si", 2.955, 5.79, 19.152]]}}, "notes_on_the_results": {"doubts": ["In r²SCAN the guest hardly binds to this boundary, if at all, so it wouldn't gather there. Its site lies 1.0 Å from the plane."]}, "run_times": ["r²SCAN relaxation between two leads, in our DFT code (96 atoms): 15 s on one H200.", "r²SCAN relaxation of a bicrystal and its third vector, in our DFT code, 2 runs (80 to 160 atoms): 14 to 15 s each on one H100.", "r²SCAN relaxation of a bicrystal and its third vector, in our DFT code, 2 runs (80 to 160 atoms): 22 to 30 s each on 32 vCPUs (AMD EPYC).", "r²SCAN relaxation between two leads, in our DFT code, 2 runs (96 to 192 atoms): 15 to 22 s each on one H100.", "r²SCAN transmission in our DFT code, 2 runs (140 to 280 atoms): 127 to 320 s each on one H100.", "PBEsol transmission in our DFT code, 2 runs (140 to 280 atoms): 160 to 486 s each on one H100.", "LAK transmission in our DFT code, 3 runs (140 to 280 atoms): 76 to 391 s each on one H100.", "r²SCAN transmission in our DFT code (140 atoms): 1,315 s on 32 vCPUs (AMD EPYC).", "PBEsol transmission in our DFT code (140 atoms): 1,301 s on 32 vCPUs (AMD EPYC 9755)."]}